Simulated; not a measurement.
{"material": "amorphous AlSmO₃ on GaN", "family": "amorphous insulators on GaN and silicon carbide", "design": {"channel": "GaN", "host": "Al", "guest": "Sm", "share": 0.5, "nitrogen": 0}, "what": "one periodic stack of amorphous AlSmO₃ and GaN(0001), with two interfaces", "formula": "Al23Ga120Sm23H18N120O78", "method": "Quenched from the melt with the learned potential PET-MAD, and partly relaxed in r²SCAN (our DFT code) with the channel's inner planes held. The barriers use this stack's line-up, HSE06 edges for the channel, and dielectric-dependent PBE0 edges for the vibrating glass. The channel is two mirrored halves, whose backs are capped with hydrogen and face each other across a gap.", "check_against_measurements": {"summary": "Barriers for holes were compared with 18 photoemission values from three groups, mostly of simple oxides on GaN. A change of insulator within one group's values was 0.63 eV off, against 1.03 eV for predicting no change, but among the metal oxides alone it was hardly better than predicting no change. Barriers for electrons failed the same check (1.6 eV off, no better than no change), and oxynitrides, the interface's own dipole and the other properties are unchecked.", "properties": {"barrier for holes": {"bar": "missed, with an error in a change of 0.63 eV, where 0.5 was allowed and predicting no change gives 1.03", "least_change_taken_as_resolved": "0.65 eV"}}, "failed": {"barrier for electrons": "an error in a change of 1.63 eV, against a bar of 0.50 and 1.60 for predicting no change"}}, "known_limit": "Against 12 measured cases on GaN and SiC, ten of this method's conduction edges were within about 0.8 eV, as often high as low. MgO's was about 3 eV too low, and that of an oxide of Al and Ti 1.5 eV too high. So a change in the barrier for electrons between insulators was no better than predicting none. Where our DFT code holds a lanthanide's 4f shell in the core, it uses pslibrary's PAW files with an added f projector. That projector was set by agreement with VASP, so a repeat in VASP isn't wholly independent.", "caveats": ["The learned potential treated Sm as Y. DFT has Sm with its 4f shell in the core, so the edges leave out any 4f levels.", "By our own rule, a cell is partly crystallised if its cations' strongest Bragg peak is over half a perfect crystal's. Glassy ones have 0.15 to 0.4 of it, and some lie between.", "The hybrid's gaps of these glasses can miss those of real films by about 2 eV either way. Silica's is 9.9 eV against a measured 8.9 (Afanas'ev and Stesmans, 2000), and MgO's barriers on GaN are 2.3 eV for holes and 0.1 for electrons, against a measured 1.2 and 2.8 (Supardan and colleagues, 2019)."], "against_photoemission": "This very pair wasn't compared. In the check's Al₂O₃ on GaN, the insulator's conduction edge over the channel's valence edge is 0.13 eV above the median of 3 series of measurements (whose values span 0.8 eV), and the barrier for holes is within 0.1 eV of the median of 2 series of measurements (whose values span 0.8 eV). In the check's Al₀.₆₄Ti₀.₃₆O₁.₆₈ on GaN, the insulator's conduction edge over the channel's valence edge is 1.55 eV above one group's measured value, and the barrier for holes is 0.66 eV above one group's measured value. This design may miss by another amount.", "quench_ps": 13.8, "partly_crystallised": false, "strongest_bragg_peak_of_the_cations": 0.199, "barriers_ev": {"electrons": 2.412, "holes": 0.662}, "r2scan_gap_at_one_k_point_ev": 2.147, "largest_force_left_ev_angstrom": 0.047, "structure_from_learned_potential": {"lattice_angstrom": [[9.567, 5.524, 0.0], [-9.567, 5.524, 0.0], [0.0, 0.0, 46.297]], "sites_fractional": [["Ga", 0.004, 0.5035, 0.604], ["Ga", 0.1679, 0.8307, 0.6047], ["Ga", 0.0037, 0.0032, 0.6102], ["Ga", 0.1649, 0.3318, 0.6076], ["Ga", 0.3308, 0.6643, 0.6086], ["Ga", 0.3381, 0.1767, 0.6066], ["Ga", 0.5019, 0.5034, 0.6055], ["Ga", 0.6742, 0.8362, 0.606], ["Ga", 0.4995, 0.0038, 0.6052], ["Ga", 0.6708, 0.3364, 0.6034], ["Ga", 0.8339, 0.6706, 0.6024], ["Ga", 0.83, 0.1623, 0.6046], ["N", 0.17, 0.6663, 0.5909], ["N", 0.3335, 0.0048, 0.5928], ["N", 0.1666, 0.1671, 0.5931], ["N", 0.3318, 0.4989, 0.593], ["N", 0.5012, 0.8342, 0.5948], ["N", 0.5041, 0.3383, 0.5917], ["N", 0.6661, 0.6679, 0.5905], ["N", 0.8399, 0.0015, 0.5921], ["N", 0.6656, 0.166, 0.5912], ["N", 0.8383, 0.5042, 0.5905], ["N", 0.0038, 0.8388, 0.5931], ["N", 0.9982, 0.3325, 0.5929], ["Ga", 0.1677, 0.6666, 0.5494], ["Ga", 0.3335, 0.0013, 0.5502], ["Ga", 0.1659, 0.1662, 0.5508], ["Ga", 0.3326, 0.4997, 0.5506], ["Ga", 0.4999, 0.8327, 0.5509], ["Ga", 0.5, 0.334, 0.5497], ["Ga", 0.6658, 0.6664, 0.5491], ["Ga", 0.835, 0.9997, 0.5501], ["Ga", 0.6666, 0.1663, 0.5492], ["Ga", 0.8343, 0.5005, 0.5489], ["Ga", 0.0011, 0.8355, 0.5502], ["Ga", 0.0004, 0.3331, 0.5501], ["N", 0.0, 0.5, 0.5361], ["N", 0.1667, 0.8333, 0.5361], ["N", 0.0, 0.0, 0.5361], ["N", 0.1667, 0.3333, 0.5361], ["N", 0.3333, 0.6667, 0.5361], ["N", 0.3333, 0.1667, 0.5361], ["N", 0.5, 0.5, 0.5361], ["N", 0.6667, 0.8333, 0.5361], ["N", 0.5, 0.0, 0.5361], ["N", 0.6667, 0.3333, 0.5361], ["N", 0.8333, 0.6667, 0.5361], ["N", 0.8333, 0.1667, 0.5361], ["Ga", 0.0, 0.5, 0.4938], ["Ga", 0.1667, 0.8333, 0.4938], ["Ga", 0.0, 0.0, 0.4938], ["Ga", 0.1667, 0.3333, 0.4938], ["Ga", 0.3333, 0.6667, 0.4938], ["Ga", 0.3333, 0.1667, 0.4938], ["Ga", 0.5, 0.5, 0.4938], ["Ga", 0.6667, 0.8333, 0.4938], ["Ga", 0.5, 0.0, 0.4938], ["Ga", 0.6667, 0.3333, 0.4938], ["Ga", 0.8333, 0.6667, 0.4938], ["Ga", 0.8333, 0.1667, 0.4938], ["N", 0.1667, 0.6667, 0.48], ["N", 0.3333, 1.0, 0.48], ["N", 0.1667, 0.1667, 0.48], ["N", 0.3333, 0.5, 0.48], ["N", 0.5, 0.8333, 0.48], ["N", 0.5, 0.3333, 0.48], ["N", 0.6667, 0.6667, 0.48], ["N", 0.8333, 1.0, 0.48], ["N", 0.6667, 0.1667, 0.48], ["N", 0.8333, 0.5, 0.48], ["N", 0.0, 0.8333, 0.48], ["N", 1.0, 0.3333, 0.48], ["Ga", 0.1667, 0.6667, 0.4377], ["Ga", 0.3333, 1.0, 0.4377], ["Ga", 0.1667, 0.1667, 0.4377], ["Ga", 0.3333, 0.5, 0.4377], ["Ga", 0.5, 0.8333, 0.4377], ["Ga", 0.5, 0.3333, 0.4377], ["Ga", 0.6667, 0.6667, 0.4377], ["Ga", 0.8333, 1.0, 0.4377], ["Ga", 0.6667, 0.1667, 0.4377], ["Ga", 0.8333, 0.5, 0.4377], ["Ga", 0.0, 0.8333, 0.4377], ["Ga", 1.0, 0.3333, 0.4377], ["N", 0.0, 0.5, 0.4239], ["N", 0.1667, 0.8333, 0.4239], ["N", 0.0, 0.0, 0.4239], ["N", 0.1667, 0.3333, 0.4239], ["N", 0.3333, 0.6667, 0.4239], ["N", 0.3333, 0.1667, 0.4239], ["N", 0.5, 0.5, 0.4239], ["N", 0.6667, 0.8333, 0.4239], ["N", 0.5, 0.0, 0.4239], ["N", 0.6667, 0.3333, 0.4239], ["N", 0.8333, 0.6667, 0.4239], ["N", 0.8333, 0.1667, 0.4239], ["Ga", 0.0, 0.5, 0.3816], ["Ga", 0.1667, 0.8333, 0.3816], ["Ga", 0.0, 0.0, 0.3816], ["Ga", 0.1667, 0.3333, 0.3816], ["Ga", 0.3333, 0.6667, 0.3816], ["Ga", 0.3333, 0.1667, 0.3816], ["Ga", 0.5, 0.5, 0.3816], ["Ga", 0.6667, 0.8333, 0.3816], ["Ga", 0.5, 0.0, 0.3816], ["Ga", 0.6667, 0.3333, 0.3816], ["Ga", 0.8333, 0.6667, 0.3816], ["Ga", 0.8333, 0.1667, 0.3816], ["N", 0.1667, 0.6667, 0.3678], ["N", 0.3333, 1.0, 0.3678], ["N", 0.1667, 0.1667, 0.3678], ["N", 0.3333, 0.5, 0.3678], ["N", 0.5, 0.8333, 0.3678], ["N", 0.5, 0.3333, 0.3678], ["N", 0.6667, 0.6667, 0.3678], ["N", 0.8333, 1.0, 0.3678], ["N", 0.6667, 0.1667, 0.3678], ["N", 0.8333, 0.5, 0.3678], ["N", 0.0, 0.8333, 0.3678], ["N", 1.0, 0.3333, 0.3678], ["H", 0.3333, 1.0, 0.3458], ["H", 0.1667, 0.1667, 0.3458], ["H", 0.3333, 0.5, 0.3458], ["H", 0.5, 0.8333, 0.3458], ["H", 0.6667, 0.6667, 0.3458], ["H", 0.6667, 0.1667, 0.3458], ["H", 0.8333, 0.5, 0.3458], ["H", 0.0, 0.8333, 0.3458], ["H", 1.0, 0.3333, 0.3458], ["Ga", 0.9984, 0.4957, 0.9997], ["Ga", 0.1655, 0.8329, 0.0068], ["Ga", 0.9999, 0.9971, 0.001], ["Ga", 0.1619, 0.3288, 0.9979], ["Ga", 0.3383, 0.6715, 0.9953], ["Ga", 0.3337, 0.1695, 0.9976], ["Ga", 0.4998, 0.4983, 0.0072], ["Ga", 0.6683, 0.8351, 0.9971], ["Ga", 0.505, 0.0028, 0.9953], ["Ga", 0.6695, 0.3321, 0.0019], ["Ga", 0.8365, 0.6604, 0.0004], ["Ga", 0.8329, 0.164, 0.0039], ["N", 0.1679, 0.6646, 0.0121], ["N", 0.3353, 0.0018, 0.0118], ["N", 0.1685, 0.1676, 0.0135], ["N", 0.3312, 0.4994, 0.0119], ["N", 0.502, 0.8357, 0.0121], ["N", 0.4996, 0.3309, 0.0146], ["N", 0.6693, 0.6667, 0.0127], ["N", 0.8326, 0.9946, 0.0148], ["N", 0.663, 0.1634, 0.0147], ["N", 0.8365, 0.4976, 0.0155], ["N", 0.9975, 0.8281, 0.0157], ["N", 0.0031, 0.335, 0.0149], ["Ga", 0.167, 0.6644, 0.0559], ["Ga", 0.3364, 0.0024, 0.0557], ["Ga", 0.1673, 0.1674, 0.0555], ["Ga", 0.3306, 0.5, 0.0557], ["Ga", 0.5007, 0.8344, 0.0544], ["Ga", 0.4997, 0.3314, 0.057], ["Ga", 0.6689, 0.6693, 0.0562], ["Ga", 0.8329, 0.9985, 0.0564], ["Ga", 0.6653, 0.1654, 0.0563], ["Ga", 0.8342, 0.4997, 0.0567], ["Ga", 0.9988, 0.833, 0.0574], ["Ga", 0.0009, 0.3338, 0.0565], ["N", 0.0, 0.5, 0.0699], ["N", 0.1667, 0.8333, 0.0699], ["N", 0.0, 0.0, 0.0699], ["N", 0.1667, 0.3333, 0.0699], ["N", 0.3333, 0.6667, 0.0699], ["N", 0.3333, 0.1667, 0.0699], ["N", 0.5, 0.5, 0.0699], ["N", 0.6667, 0.8333, 0.0699], ["N", 0.5, 0.0, 0.0699], ["N", 0.6667, 0.3333, 0.0699], ["N", 0.8333, 0.6667, 0.0699], ["N", 0.8333, 0.1667, 0.0699], ["Ga", 0.0, 0.5, 0.1122], ["Ga", 0.1667, 0.8333, 0.1122], ["Ga", 0.0, 0.0, 0.1122], ["Ga", 0.1667, 0.3333, 0.1122], ["Ga", 0.3333, 0.6667, 0.1122], ["Ga", 0.3333, 0.1667, 0.1122], ["Ga", 0.5, 0.5, 0.1122], ["Ga", 0.6667, 0.8333, 0.1122], ["Ga", 0.5, 0.0, 0.1122], ["Ga", 0.6667, 0.3333, 0.1122], ["Ga", 0.8333, 0.6667, 0.1122], ["Ga", 0.8333, 0.1667, 0.1122], ["N", 0.1667, 0.6667, 0.126], ["N", 0.3333, 1.0, 0.126], ["N", 0.1667, 0.1667, 0.126], ["N", 0.3333, 0.5, 0.126], ["N", 0.5, 0.8333, 0.126], ["N", 0.5, 0.3333, 0.126], ["N", 0.6667, 0.6667, 0.126], ["N", 0.8333, 1.0, 0.126], ["N", 0.6667, 0.1667, 0.126], ["N", 0.8333, 0.5, 0.126], ["N", 0.0, 0.8333, 0.126], ["N", 1.0, 0.3333, 0.126], ["Ga", 0.1667, 0.6667, 0.1683], ["Ga", 0.3333, 1.0, 0.1683], ["Ga", 0.1667, 0.1667, 0.1683], ["Ga", 0.3333, 0.5, 0.1683], ["Ga", 0.5, 0.8333, 0.1683], ["Ga", 0.5, 0.3333, 0.1683], ["Ga", 0.6667, 0.6667, 0.1683], ["Ga", 0.8333, 1.0, 0.1683], ["Ga", 0.6667, 0.1667, 0.1683], ["Ga", 0.8333, 0.5, 0.1683], ["Ga", 0.0, 0.8333, 0.1683], ["Ga", 1.0, 0.3333, 0.1683], ["N", 0.0, 0.5, 0.1821], ["N", 0.1667, 0.8333, 0.1821], ["N", 0.0, 0.0, 0.1821], ["N", 0.1667, 0.3333, 0.1821], ["N", 0.3333, 0.6667, 0.1821], ["N", 0.3333, 0.1667, 0.1821], ["N", 0.5, 0.5, 0.1821], ["N", 0.6667, 0.8333, 0.1821], ["N", 0.5, 0.0, 0.1821], ["N", 0.6667, 0.3333, 0.1821], ["N", 0.8333, 0.6667, 0.1821], ["N", 0.8333, 0.1667, 0.1821], ["Ga", 0.0, 0.5, 0.2244], ["Ga", 0.1667, 0.8333, 0.2244], ["Ga", 0.0, 0.0, 0.2244], ["Ga", 0.1667, 0.3333, 0.2244], ["Ga", 0.3333, 0.6667, 0.2244], ["Ga", 0.3333, 0.1667, 0.2244], ["Ga", 0.5, 0.5, 0.2244], ["Ga", 0.6667, 0.8333, 0.2244], ["Ga", 0.5, 0.0, 0.2244], ["Ga", 0.6667, 0.3333, 0.2244], ["Ga", 0.8333, 0.6667, 0.2244], ["Ga", 0.8333, 0.1667, 0.2244], ["N", 0.1667, 0.6667, 0.2382], ["N", 0.3333, 1.0, 0.2382], ["N", 0.1667, 0.1667, 0.2382], ["N", 0.3333, 0.5, 0.2382], ["N", 0.5, 0.8333, 0.2382], ["N", 0.5, 0.3333, 0.2382], ["N", 0.6667, 0.6667, 0.2382], ["N", 0.8333, 1.0, 0.2382], ["N", 0.6667, 0.1667, 0.2382], ["N", 0.8333, 0.5, 0.2382], ["N", 0.0, 0.8333, 0.2382], ["N", 1.0, 0.3333, 0.2382], ["H", 0.3333, 1.0, 0.2603], ["H", 0.1667, 0.1667, 0.2603], ["H", 0.3333, 0.5, 0.2603], ["H", 0.5, 0.8333, 0.2603], ["H", 0.6667, 0.6667, 0.2603], ["H", 0.6667, 0.1667, 0.2603], ["H", 0.8333, 0.5, 0.2603], ["H", 0.0, 0.8333, 0.2603], ["H", 1.0, 0.3333, 0.2603], ["Sm", 0.0724, 0.8342, 0.871], ["Sm", 0.149, 0.1296, 0.9332], ["O", 0.7045, 0.709, 0.6952], ["O", 0.24, 0.7593, 0.7498], ["Al", 0.4976, 0.1862, 0.8591], ["Sm", 0.8429, 0.9369, 0.6856], ["O", 0.9299, 0.8416, 0.7901], ["O", 0.465, 0.4097, 0.6998], ["O", 0.2361, 0.7786, 0.8857], ["O", 0.998, 0.5165, 0.6456], ["O", 0.31, 0.5583, 0.89], ["Al", 0.851, 0.818, 0.7559], ["O", 0.5316, 0.9084, 0.7378], ["Al", 0.014, 0.5314, 0.8198], ["Al", 0.6232, 0.8413, 0.7887], ["O", 0.8706, 0.5351, 0.7969], ["O", 0.704, 0.3553, 0.6422], ["O", 0.7606, 0.4259, 0.9102], ["Sm", 0.5343, 0.8848, 0.8558], ["O", 0.2017, 0.2167, 0.7006], ["Sm", 0.1505, 0.5367, 0.7393], ["O", 0.9033, 0.0108, 0.9145], ["O", 0.6577, 0.8388, 0.8257], ["O", 0.3484, 0.6814, 0.9569], ["O", 0.4734, 0.2052, 0.7247], ["Al", 0.3508, 0.2693, 0.7243], ["O", 0.9015, 0.328, 0.8163], ["Sm", 0.3496, 0.9259, 0.9195], ["Al", 0.1623, 0.6529, 0.6685], ["Al", 0.8078, 0.4583, 0.7622], ["Al", 0.9163, 0.7033, 0.812], ["O", 0.0305, 0.0182, 0.6512], ["O", 0.7413, 0.5535, 0.7441], ["O", 0.4855, 0.4171, 0.9009], ["O", 0.818, 0.6504, 0.6425], ["O", 0.8382, 0.169, 0.9653], ["O", 0.8902, 0.254, 0.9131], ["Al", 0.6565, 0.0711, 0.6664], ["Sm", 0.3215, 0.2793, 0.8014], ["Al", 0.3249, 0.6017, 0.8114], ["O", 0.0741, 0.1892, 0.7981], ["O", 0.0165, 0.9688, 0.9636], ["O", 0.7274, 0.2758, 0.7607], ["Al", 0.4037, 0.8564, 0.7649], ["Sm", 0.8544, 0.3169, 0.8713], ["Al", 0.8911, 0.6157, 0.716], ["O", 0.5176, 0.0557, 0.8402], ["O", 0.4804, 0.125, 0.8956], ["O", 0.1353, 0.2335, 0.8923], ["O", 0.6715, 0.7462, 0.7656], ["Sm", 0.3286, 0.4768, 0.6744], ["O", 0.954, 0.7943, 0.7292], ["O", 0.7226, 0.8299, 0.6435], ["O", 0.1466, 0.5118, 0.7971], ["Sm", 0.5721, 0.2993, 0.6826], ["Sm", 0.9659, 0.3088, 0.6722], ["O", 0.1465, 0.318, 0.6475], ["O", 0.673, 0.3257, 0.8523], ["Al", 0.9745, 0.3107, 0.9463], ["O", 0.6794, 0.8355, 0.9575], ["O", 0.9191, 0.7019, 0.9004], ["O", 0.4984, 0.0306, 0.6473], ["O", 0.8432, 0.1079, 0.8597], ["Sm", 0.7438, 0.1115, 0.737], ["Sm", 0.6552, 0.194, 0.8048], ["O", 0.5032, 0.2729, 0.7879], ["Al", 0.678, 0.6666, 0.6586], ["Sm", 0.8573, 0.8067, 0.9319], ["Sm", 0.0702, 0.1614, 0.7427], ["Al", 0.2219, 0.6283, 0.8707], ["O", 0.7149, 0.028, 0.7849], ["O", 0.0692, 0.7137, 0.8267], ["O", 0.2487, 0.1043, 0.7518], ["O", 0.2987, 0.6342, 0.6476], ["O", 0.4337, 0.7386, 0.7861], ["O", 0.1797, 0.9709, 0.912], ["Sm", 0.7157, 0.0263, 0.9309], ["Sm", 0.5323, 0.2858, 0.9276], ["O", 0.0529, 0.5029, 0.8574], ["Sm", 0.8882, 0.9802, 0.8229], ["O", 0.6807, 0.3636, 0.9635], ["O", 0.2564, 0.0181, 0.684], ["O", 0.7785, 0.4905, 0.6902], ["O", 0.3394, 0.3782, 0.7521], ["Al", 0.8335, 0.4892, 0.9446], ["O", 0.3505, 0.2127, 0.6459], ["O", 0.9725, 0.4651, 0.9589], ["O", 0.3492, 0.2008, 0.9586], ["O", 0.9248, 0.1552, 0.7036], ["O", 0.669, 0.6983, 0.9051], ["O", 0.3506, 0.4652, 0.8229], ["O", 0.1273, 0.311, 0.9585], ["O", 0.0511, 0.6909, 0.6923], ["Al", 0.9707, 0.0965, 0.8815], ["O", 0.5173, 0.5346, 0.6453], ["O", 0.9556, 0.5284, 0.7392], ["O", 0.3315, 0.8241, 0.6904], ["O", 0.3727, 0.2298, 0.8458], ["O", 0.8334, 0.7095, 0.8432], ["O", 0.6333, 0.9281, 0.6867], ["Al", 0.3294, 0.9374, 0.6638], ["O", 0.8049, 0.1341, 0.6442], ["Sm", 0.5563, 0.5749, 0.7339], ["Al", 0.432, 0.1479, 0.7606], ["Al", 0.4761, 0.8149, 0.7052], ["Sm", 0.1755, 0.8745, 0.7217], ["O", 0.4128, 0.6375, 0.7118], ["Al", 0.8428, 0.5167, 0.6555], ["Sm", 0.4739, 0.6658, 0.9223], ["O", 0.7007, 0.1987, 0.6927], ["O", 0.5302, 0.8767, 0.9036], ["O", 0.3387, 0.7021, 0.841], ["O", 0.8581, 0.6446, 0.9616], ["O", 0.5159, 0.0239, 0.9559], ["O", 0.1979, 0.809, 0.6429], ["Al", 0.0249, 0.3183, 0.7937], ["Al", 0.1974, 0.1278, 0.6674], ["O", 0.1399, 0.4987, 0.6923], ["Sm", 0.322, 0.3777, 0.8708], ["Sm", 0.7199, 0.5667, 0.879], ["O", 0.8719, 0.9739, 0.74], ["O", 0.0108, 0.3128, 0.7557], ["O", 0.4421, 0.0163, 0.7782], ["O", 0.0177, 0.999, 0.8579]]}, "structure_after_r2scan": {"lattice_angstrom": [[9.567, 5.524, 0.0], [-9.567, 5.524, 0.0], [0.0, 0.0, 46.297]], "sites_fractional": [["Ga", 0.0025, 0.5027, 0.6038], ["Ga", 0.1677, 0.8293, 0.6044], ["Ga", 0.0042, 0.0009, 0.6096], ["Ga", 0.1597, 0.3284, 0.6076], ["Ga", 0.3297, 0.6625, 0.6078], ["Ga", 0.3359, 0.1761, 0.6059], ["Ga", 0.5005, 0.5009, 0.6048], ["Ga", 0.6732, 0.8348, 0.606], ["Ga", 0.4997, 0.0024, 0.6045], ["Ga", 0.6722, 0.3362, 0.6032], ["Ga", 0.8323, 0.6694, 0.6028], ["Ga", 0.8293, 0.1598, 0.6048], ["N", 0.1691, 0.6649, 0.5905], ["N", 0.3333, 0.0043, 0.5927], ["N", 0.1649, 0.1661, 0.5925], ["N", 0.3295, 0.4958, 0.5929], ["N", 0.5006, 0.8328, 0.594], ["N", 0.5043, 0.3363, 0.5914], ["N", 0.6653, 0.6668, 0.5903], ["N", 0.8399, 0.9994, 0.592], ["N", 0.6658, 0.1651, 0.591], ["N", 0.8378, 0.5049, 0.5902], ["N", 0.003, 0.836, 0.5929], ["N", 0.9951, 0.3311, 0.5925], ["Ga", 0.1674, 0.6663, 0.5493], ["Ga", 0.3334, 0.0013, 0.5501], ["Ga", 0.1656, 0.1663, 0.5506], ["Ga", 0.3321, 0.4991, 0.5507], ["Ga", 0.4998, 0.8323, 0.5508], ["Ga", 0.5002, 0.3338, 0.5496], ["Ga", 0.666, 0.6666, 0.5491], ["Ga", 0.8351, 0.9996, 0.5502], ["Ga", 0.6668, 0.1663, 0.5493], ["Ga", 0.8343, 0.5009, 0.5489], ["Ga", 0.0008, 0.8351, 0.5503], ["Ga", 0.9998, 0.3329, 0.5502], ["N", 0.0, 0.5, 0.5361], ["N", 0.1667, 0.8333, 0.5361], ["N", 0.0, 0.0, 0.5361], ["N", 0.1667, 0.3333, 0.5361], ["N", 0.3333, 0.6667, 0.5361], ["N", 0.3333, 0.1667, 0.5361], ["N", 0.5, 0.5, 0.5361], ["N", 0.6667, 0.8333, 0.5361], ["N", 0.5, 0.0, 0.5361], ["N", 0.6667, 0.3333, 0.5361], ["N", 0.8333, 0.6667, 0.5361], ["N", 0.8333, 0.1667, 0.5361], ["Ga", 0.0, 0.5, 0.4938], ["Ga", 0.1667, 0.8333, 0.4938], ["Ga", 0.0, 0.0, 0.4938], ["Ga", 0.1667, 0.3333, 0.4938], ["Ga", 0.3333, 0.6667, 0.4938], ["Ga", 0.3333, 0.1667, 0.4938], ["Ga", 0.5, 0.5, 0.4938], ["Ga", 0.6667, 0.8333, 0.4938], ["Ga", 0.5, 0.0, 0.4938], ["Ga", 0.6667, 0.3333, 0.4938], ["Ga", 0.8333, 0.6667, 0.4938], ["Ga", 0.8333, 0.1667, 0.4938], ["N", 0.1667, 0.6667, 0.48], ["N", 0.3333, 1.0, 0.48], ["N", 0.1667, 0.1667, 0.48], ["N", 0.3333, 0.5, 0.48], ["N", 0.5, 0.8333, 0.48], ["N", 0.5, 0.3333, 0.48], ["N", 0.6667, 0.6667, 0.48], ["N", 0.8333, 1.0, 0.48], ["N", 0.6667, 0.1667, 0.48], ["N", 0.8333, 0.5, 0.48], ["N", 0.0, 0.8333, 0.48], ["N", 1.0, 0.3333, 0.48], ["Ga", 0.1667, 0.6667, 0.4377], ["Ga", 0.3333, 1.0, 0.4377], ["Ga", 0.1667, 0.1667, 0.4377], ["Ga", 0.3333, 0.5, 0.4377], ["Ga", 0.5, 0.8333, 0.4377], ["Ga", 0.5, 0.3333, 0.4377], ["Ga", 0.6667, 0.6667, 0.4377], ["Ga", 0.8333, 1.0, 0.4377], ["Ga", 0.6667, 0.1667, 0.4377], ["Ga", 0.8333, 0.5, 0.4377], ["Ga", 0.0, 0.8333, 0.4377], ["Ga", 1.0, 0.3333, 0.4377], ["N", 0.0, 0.5, 0.4239], ["N", 0.1667, 0.8333, 0.4239], ["N", 0.0, 0.0, 0.4239], ["N", 0.1667, 0.3333, 0.4239], ["N", 0.3333, 0.6667, 0.4239], ["N", 0.3333, 0.1667, 0.4239], ["N", 0.5, 0.5, 0.4239], ["N", 0.6667, 0.8333, 0.4239], ["N", 0.5, 0.0, 0.4239], ["N", 0.6667, 0.3333, 0.4239], ["N", 0.8333, 0.6667, 0.4239], ["N", 0.8333, 0.1667, 0.4239], ["Ga", 0.0, 0.5, 0.3816], ["Ga", 0.1667, 0.8333, 0.3816], ["Ga", 0.0, 0.0, 0.3816], ["Ga", 0.1667, 0.3333, 0.3816], ["Ga", 0.3333, 0.6667, 0.3816], ["Ga", 0.3333, 0.1667, 0.3816], ["Ga", 0.5, 0.5, 0.3816], ["Ga", 0.6667, 0.8333, 0.3816], ["Ga", 0.5, 0.0, 0.3816], ["Ga", 0.6667, 0.3333, 0.3816], ["Ga", 0.8333, 0.6667, 0.3816], ["Ga", 0.8333, 0.1667, 0.3816], ["N", 0.1667, 0.6667, 0.3678], ["N", 0.3333, 1.0, 0.3678], ["N", 0.1667, 0.1667, 0.3678], ["N", 0.3333, 0.5, 0.3678], ["N", 0.5, 0.8333, 0.3678], ["N", 0.5, 0.3333, 0.3678], ["N", 0.6667, 0.6667, 0.3678], ["N", 0.8333, 1.0, 0.3678], ["N", 0.6667, 0.1667, 0.3678], ["N", 0.8333, 0.5, 0.3678], ["N", 0.0, 0.8333, 0.3678], ["N", 1.0, 0.3333, 0.3678], ["H", 0.3333, 1.0, 0.3458], ["H", 0.1667, 0.1667, 0.3458], ["H", 0.3333, 0.5, 0.3458], ["H", 0.5, 0.8333, 0.3458], ["H", 0.6667, 0.6667, 0.3458], ["H", 0.6667, 0.1667, 0.3458], ["H", 0.8333, 0.5, 0.3458], ["H", 0.0, 0.8333, 0.3458], ["H", 1.0, 0.3333, 0.3458], ["Ga", 0.9961, 0.4974, 0.0008], ["Ga", 0.1639, 0.8339, 0.0067], ["Ga", 0.9987, 0.9983, 0.9999], ["Ga", 0.162, 0.3324, 0.9985], ["Ga", 0.3342, 0.679, 0.9957], ["Ga", 0.33, 0.1676, 0.9991], ["Ga", 0.4992, 0.4987, 0.0071], ["Ga", 0.6662, 0.8348, 0.9972], ["Ga", 0.5052, 0.0055, 0.9963], ["Ga", 0.6679, 0.3329, 0.0022], ["Ga", 0.8357, 0.6617, 0.0003], ["Ga", 0.8325, 0.1637, 0.0041], ["N", 0.1646, 0.6656, 0.0134], ["N", 0.3343, 0.001, 0.0128], ["N", 0.1653, 0.169, 0.0139], ["N", 0.3323, 0.5049, 0.0114], ["N", 0.5016, 0.8376, 0.0125], ["N", 0.4981, 0.3315, 0.0151], ["N", 0.6686, 0.667, 0.013], ["N", 0.8314, 0.9936, 0.0148], ["N", 0.6646, 0.166, 0.015], ["N", 0.8341, 0.499, 0.0158], ["N", 0.9966, 0.83, 0.0154], ["N", 0.002, 0.3362, 0.0153], ["Ga", 0.1665, 0.6649, 0.0561], ["Ga", 0.336, 0.0018, 0.0559], ["Ga", 0.1662, 0.1672, 0.0555], ["Ga", 0.3307, 0.5007, 0.0555], ["Ga", 0.5008, 0.8347, 0.0545], ["Ga", 0.4998, 0.3317, 0.057], ["Ga", 0.6689, 0.6693, 0.0561], ["Ga", 0.8329, 0.9982, 0.0561], ["Ga", 0.6657, 0.1658, 0.0564], ["Ga", 0.8339, 0.5, 0.0568], ["Ga", 0.9984, 0.8332, 0.057], ["Ga", 0.0006, 0.3339, 0.0565], ["N", 0.0, 0.5, 0.0699], ["N", 0.1667, 0.8333, 0.0699], ["N", 0.0, 0.0, 0.0699], ["N", 0.1667, 0.3333, 0.0699], ["N", 0.3333, 0.6667, 0.0699], ["N", 0.3333, 0.1667, 0.0699], ["N", 0.5, 0.5, 0.0699], ["N", 0.6667, 0.8333, 0.0699], ["N", 0.5, 0.0, 0.0699], ["N", 0.6667, 0.3333, 0.0699], ["N", 0.8333, 0.6667, 0.0699], ["N", 0.8333, 0.1667, 0.0699], ["Ga", 0.0, 0.5, 0.1122], ["Ga", 0.1667, 0.8333, 0.1122], ["Ga", 0.0, 0.0, 0.1122], ["Ga", 0.1667, 0.3333, 0.1122], ["Ga", 0.3333, 0.6667, 0.1122], ["Ga", 0.3333, 0.1667, 0.1122], ["Ga", 0.5, 0.5, 0.1122], ["Ga", 0.6667, 0.8333, 0.1122], ["Ga", 0.5, 0.0, 0.1122], ["Ga", 0.6667, 0.3333, 0.1122], ["Ga", 0.8333, 0.6667, 0.1122], ["Ga", 0.8333, 0.1667, 0.1122], ["N", 0.1667, 0.6667, 0.126], ["N", 0.3333, 1.0, 0.126], ["N", 0.1667, 0.1667, 0.126], ["N", 0.3333, 0.5, 0.126], ["N", 0.5, 0.8333, 0.126], ["N", 0.5, 0.3333, 0.126], ["N", 0.6667, 0.6667, 0.126], ["N", 0.8333, 1.0, 0.126], ["N", 0.6667, 0.1667, 0.126], ["N", 0.8333, 0.5, 0.126], ["N", 0.0, 0.8333, 0.126], ["N", 1.0, 0.3333, 0.126], ["Ga", 0.1667, 0.6667, 0.1683], ["Ga", 0.3333, 1.0, 0.1683], ["Ga", 0.1667, 0.1667, 0.1683], ["Ga", 0.3333, 0.5, 0.1683], ["Ga", 0.5, 0.8333, 0.1683], ["Ga", 0.5, 0.3333, 0.1683], ["Ga", 0.6667, 0.6667, 0.1683], ["Ga", 0.8333, 1.0, 0.1683], ["Ga", 0.6667, 0.1667, 0.1683], ["Ga", 0.8333, 0.5, 0.1683], ["Ga", 0.0, 0.8333, 0.1683], ["Ga", 1.0, 0.3333, 0.1683], ["N", 0.0, 0.5, 0.1821], ["N", 0.1667, 0.8333, 0.1821], ["N", 0.0, 0.0, 0.1821], ["N", 0.1667, 0.3333, 0.1821], ["N", 0.3333, 0.6667, 0.1821], ["N", 0.3333, 0.1667, 0.1821], ["N", 0.5, 0.5, 0.1821], ["N", 0.6667, 0.8333, 0.1821], ["N", 0.5, 0.0, 0.1821], ["N", 0.6667, 0.3333, 0.1821], ["N", 0.8333, 0.6667, 0.1821], ["N", 0.8333, 0.1667, 0.1821], ["Ga", 0.0, 0.5, 0.2244], ["Ga", 0.1667, 0.8333, 0.2244], ["Ga", 0.0, 0.0, 0.2244], ["Ga", 0.1667, 0.3333, 0.2244], ["Ga", 0.3333, 0.6667, 0.2244], ["Ga", 0.3333, 0.1667, 0.2244], ["Ga", 0.5, 0.5, 0.2244], ["Ga", 0.6667, 0.8333, 0.2244], ["Ga", 0.5, 0.0, 0.2244], ["Ga", 0.6667, 0.3333, 0.2244], ["Ga", 0.8333, 0.6667, 0.2244], ["Ga", 0.8333, 0.1667, 0.2244], ["N", 0.1667, 0.6667, 0.2382], ["N", 0.3333, 1.0, 0.2382], ["N", 0.1667, 0.1667, 0.2382], ["N", 0.3333, 0.5, 0.2382], ["N", 0.5, 0.8333, 0.2382], ["N", 0.5, 0.3333, 0.2382], ["N", 0.6667, 0.6667, 0.2382], ["N", 0.8333, 1.0, 0.2382], ["N", 0.6667, 0.1667, 0.2382], ["N", 0.8333, 0.5, 0.2382], ["N", 0.0, 0.8333, 0.2382], ["N", 1.0, 0.3333, 0.2382], ["H", 0.3333, 1.0, 0.2603], ["H", 0.1667, 0.1667, 0.2603], ["H", 0.3333, 0.5, 0.2603], ["H", 0.5, 0.8333, 0.2603], ["H", 0.6667, 0.6667, 0.2603], ["H", 0.6667, 0.1667, 0.2603], ["H", 0.8333, 0.5, 0.2603], ["H", 0.0, 0.8333, 0.2603], ["H", 1.0, 0.3333, 0.2603], ["Sm", 0.0951, 0.8655, 0.8676], ["Sm", 0.1505, 0.1456, 0.9314], ["O", 0.6813, 0.6907, 0.6954], ["O", 0.2324, 0.7552, 0.751], ["Al", 0.4909, 0.1765, 0.8607], ["Sm", 0.8498, 0.9253, 0.688], ["O", 0.9534, 0.836, 0.7829], ["O", 0.4503, 0.3959, 0.7001], ["O", 0.2327, 0.7834, 0.8855], ["O", 0.9976, 0.5218, 0.6445], ["O", 0.2842, 0.5543, 0.8943], ["Al", 0.8377, 0.7884, 0.7528], ["O", 0.5219, 0.8912, 0.7395], ["Al", 0.0202, 0.5292, 0.8204], ["Al", 0.6112, 0.8305, 0.7898], ["O", 0.8797, 0.5307, 0.7967], ["O", 0.7114, 0.3577, 0.6416], ["O", 0.7559, 0.446, 0.91], ["Sm", 0.5389, 0.8934, 0.8587], ["O", 0.1868, 0.1858, 0.7007], ["Sm", 0.1625, 0.5286, 0.7403], ["O", 0.897, 0.015, 0.9151], ["O", 0.6439, 0.8214, 0.8268], ["O", 0.329, 0.7138, 0.9578], ["O", 0.4704, 0.205, 0.7256], ["Al", 0.337, 0.2563, 0.7246], ["O", 0.9025, 0.3224, 0.819], ["Sm", 0.3379, 0.9049, 0.9244], ["Al", 0.1595, 0.6478, 0.6676], ["Al", 0.8182, 0.4654, 0.7612], ["Al", 0.9443, 0.7092, 0.807], ["O", 0.0347, 0.0067, 0.6499], ["O", 0.7663, 0.5845, 0.7458], ["O", 0.4135, 0.3896, 0.9129], ["O", 0.8127, 0.6503, 0.643], ["O", 0.8485, 0.1642, 0.9659], ["O", 0.8776, 0.2747, 0.9171], ["Al", 0.6522, 0.0538, 0.6663], ["Sm", 0.308, 0.2592, 0.8047], ["Al", 0.3236, 0.5958, 0.8131], ["O", 0.0626, 0.1763, 0.7984], ["O", 0.0166, 0.9702, 0.9627], ["O", 0.7242, 0.2831, 0.76], ["Al", 0.3951, 0.8506, 0.7663], ["Sm", 0.842, 0.323, 0.8736], ["Al", 0.8985, 0.6187, 0.7139], ["O", 0.4998, 0.0512, 0.8388], ["O", 0.5076, 0.1185, 0.8962], ["O", 0.0975, 0.2411, 0.8897], ["O", 0.6692, 0.736, 0.7695], ["Sm", 0.3167, 0.4632, 0.6732], ["O", 0.9492, 0.8041, 0.7214], ["O", 0.7111, 0.8239, 0.6438], ["O", 0.1461, 0.5001, 0.7988], ["Sm", 0.5554, 0.2838, 0.68], ["Sm", 0.9427, 0.3061, 0.6741], ["O", 0.1266, 0.3102, 0.6467], ["O", 0.6572, 0.3301, 0.8525], ["Al", 0.9745, 0.3178, 0.9483], ["O", 0.663, 0.8209, 0.9578], ["O", 0.9243, 0.7263, 0.8953], ["O", 0.5, 0.0217, 0.6462], ["O", 0.7848, 0.0876, 0.8693], ["Sm", 0.7336, 0.102, 0.7374], ["Sm", 0.6569, 0.1991, 0.8058], ["O", 0.5007, 0.2762, 0.7882], ["Al", 0.6675, 0.661, 0.6585], ["Sm", 0.8435, 0.8038, 0.9308], ["Sm", 0.0561, 0.1429, 0.7452], ["Al", 0.2148, 0.631, 0.8718], ["O", 0.7085, 0.018, 0.7873], ["O", 0.0901, 0.7178, 0.8236], ["O", 0.2495, 0.1009, 0.7535], ["O", 0.2972, 0.6325, 0.6467], ["O", 0.4229, 0.7301, 0.787], ["O", 0.2034, 0.9995, 0.909], ["Sm", 0.7053, 0.0401, 0.9284], ["Sm", 0.5187, 0.2751, 0.9283], ["O", 0.0457, 0.5105, 0.8585], ["Sm", 0.8764, 0.9455, 0.8176], ["O", 0.6777, 0.3627, 0.9639], ["O", 0.2814, 0.0259, 0.6821], ["O", 0.7773, 0.4835, 0.6907], ["O", 0.3141, 0.3679, 0.7504], ["Al", 0.8277, 0.4875, 0.9449], ["O", 0.3447, 0.2191, 0.6448], ["O", 0.9686, 0.4692, 0.9607], ["O", 0.3399, 0.1887, 0.9608], ["O", 0.9191, 0.1487, 0.7051], ["O", 0.6471, 0.6788, 0.9014], ["O", 0.3531, 0.4605, 0.823], ["O", 0.1344, 0.3301, 0.9591], ["O", 0.0494, 0.6904, 0.6897], ["Al", 0.9411, 0.0905, 0.8808], ["O", 0.5137, 0.5247, 0.6444], ["O", 0.9615, 0.5326, 0.7376], ["O", 0.33, 0.815, 0.6905], ["O", 0.3565, 0.2126, 0.8508], ["O", 0.86, 0.7353, 0.8361], ["O", 0.628, 0.9173, 0.6884], ["Al", 0.3348, 0.9266, 0.6632], ["O", 0.7986, 0.122, 0.6438], ["Sm", 0.5412, 0.5609, 0.736], ["Al", 0.4337, 0.1499, 0.7611], ["Al", 0.4711, 0.8038, 0.7065], ["Sm", 0.1801, 0.8806, 0.7218], ["O", 0.3982, 0.626, 0.714], ["Al", 0.8434, 0.5209, 0.6561], ["Sm", 0.4558, 0.6451, 0.9262], ["O", 0.6916, 0.1859, 0.6914], ["O", 0.5112, 0.8572, 0.9071], ["O", 0.3373, 0.6905, 0.8434], ["O", 0.8559, 0.645, 0.9615], ["O", 0.5225, 0.0392, 0.9576], ["O", 0.1999, 0.8073, 0.6422], ["Al", 0.0184, 0.3089, 0.795], ["Al", 0.1977, 0.1149, 0.6668], ["O", 0.1356, 0.4977, 0.6916], ["Sm", 0.3024, 0.379, 0.8728], ["Sm", 0.7315, 0.5826, 0.8725], ["O", 0.8495, 0.9505, 0.7403], ["O", 0.9962, 0.3023, 0.7574], ["O", 0.4444, 0.0167, 0.7773], ["O", 0.9983, 0.0087, 0.8567]]}, "definitions": "The barrier for holes is the channel's valence edge less the insulator's, and that for electrons is the insulator's conduction edge less the channel's. By our own rule, the glass's valence edge passes over one filled level for every 20 anions, which in oxides usually puts it 0.2 to 0.7 eV under the highest, and with nitrogen can put it further. Its conduction edge passes over up to as many empty levels that are spread over fewer than ten atoms.", "run_times": ["r²SCAN and HSE06 on the channel's crystal in our DFT code (4 atoms): 11 s on 16 vCPUs (Intel Xeon).", "melt, quench and vibrations of the glass with PET-MAD, 6 runs (105 atoms): 2,243 to 2,611 s each on 4 vCPUs (AMD EPYC).", "r²SCAN relaxation of the glass in our DFT code, 6 runs (105 atoms): 200 to 678 s each on 16 vCPUs (AMD EPYC, Intel Xeon).", "levels of the glass in our DFT code, once with HSE06 and twice with dielectric-dependent PBE0, 6 runs (105 atoms): 163 to 250 s each on 16 vCPUs (AMD EPYC).", "melt and quench of the insulator on the channel with PET-MAD, 10 runs (292 atoms): 1,273 to 4,472 s each on 16 vCPUs (AMD EPYC).", "r²SCAN relaxation of the stack in our DFT code, 10 runs (382 atoms): 460 to 1,142 s each on 16 vCPUs (AMD EPYC, Intel Xeon)."]}